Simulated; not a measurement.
{"step": "AlH(CH3)2Cl* → AlH(CH3)Cl* + CH3*", "face": "RuAl(100)", "about": "Part of a network of reactions for the thermal atomic layer deposition of RuAl on itself. The slab was cut from the crystal at rev-vdW-DF2's lattice (a = 2.993 Å), and is 8.8 Å thick, with its lowest 57% of atoms held and Al outermost. In rev-vdW-DF2 it had the lowest surface energy of 8 endings of 5 low-index faces that aren't polar, each in its smallest cell, at chemical potentials midway between those of the film's equilibria with its two neighbouring solids. In rev-vdW-DF2's tests of this slab with Cl, CO and an adatom, a finer k-mesh than the energies' moved an energy of adsorption by up to 0.02 eV (0.9%), a wider cell (where the site was the same) by 0.02 eV (0.9%), and more held layers by 0.02 eV (1.2%), where the percentages are of those energies' mean size.", "method": "Plane-wave PAW DFT in our DFT code. rev-vdW-DF2 made the structures and vibrations, from starts that learned potentials proposed, and r²SCAN+rVV10, optB88-vdW and RPBE are single points on those structures. optB88-vdW is close kin to rev-vdW-DF2, so their agreement shows little, and RPBE has no dispersion, so it binds large fragments too weakly. A star marks what is adsorbed. Each fragment is alone in its cell on a clean face, where a film that grows is crowded and rough. Energies are electronic, with no zero-point energy unless they say so. The slab is Al48Ru36, with its lowest 48 atoms held, in a cell of 1.07 nm² by 27.5 Å, with a dipole correction. Its k-mesh is 2×2 shifted for structures and 3×3 for energies, which are extrapolated from a Gaussian smearing of 0.2 eV. Each energy had a search for lower electronic states. rev-vdW-DF2's also tested for a magnet, and the other methods have spin only where it found one. Wavenumbers are with the slab held still, so by the reduced mass the stretch of a bond to one of its atoms is too low, by up to about half where that atom is much the lighter. Reactants and products are each at their lowest found, and apart, from runs that aren't among those timed here. Atoms count as bonded within 1.22 times the sum of their covalent radii plus 0.1 Å, and hollows of different stacking aren't told apart.", "search": "The learned potential PET-MAD began 18 scans and 40 guesses with the bonds half made, and refined the lowest, which it also tried at 24 other places. Another learned potential climbed from 32 copies of the lowest tops. DFT tried 3 of the lowest paths, and a lower one may exist. Moves between sites and conformers are taken to be faster than the step. One calculator jumped between all these structures, which is the likely cause of any warning on its trajectory's energy.", "known_errors": ["Against 15 barriers of small molecules on Ru, Rh, Ir and NiAl, derived from measurements (three are those of functionals that match molecular beams, one of them RPBE), the mean absolute error was 0.41 eV (46% of the mean size) in rev-vdW-DF2, 0.50 (55%) in r²SCAN+rVV10, 0.35 (39%) in optB88-vdW and 0.16 (18%) in RPBE. On average rev-vdW-DF2 put the 7 from the gas 0.56 eV (77%) too low, the 5 splittings on the surface 0.29 eV (31%) too low and the 3 recombinations 0.28 eV (22%) too high. In rev-vdW-DF2, 29 differences between them of over 0.2 eV (0.87 on average) were 58% off, and 86% had the right sign. So rev-vdW-DF2 missed our pass mark (0.2 eV and 25%, with differences under 50% off and 85% right in sign). RPBE met it. Trends between faces are barely tested. No measured case had a halogen, a precursor or a large ligand, or was on Mo or a silicide.", "In all 26 whole reactions that were checked against tabulated enthalpies (of metal halides, carbonyls and RuO₄), all four methods put the way from the gaseous precursor to the film too far uphill, by a mean 1.6 to 1.9 eV a molecule (47% to 57% of the mean size). Their spread doesn't show this error, and how it's shared among the steps is unknown.", "A random 162 steps were searched again on PET-MAD alone, about three times as hard and from another seed. In rev-vdW-DF2 its top was over 0.1 eV lower (about 14% of a typical barrier) in 24, and that much higher in 11. Only 10 of the lower ones were converged saddles that lead to the products, and those were at most 0.5 eV lower.", "As a test of the program alone, VASP made r²SCAN+rVV10 single points on the same structures for 1099 steps of smaller fragments without spin. Its barriers differed from our DFT code's by a mean 0.004 eV (0.6% of their mean size), and by at most 0.03."], "outcome": "The top is a saddle that was converged on DFT's forces, with a negative curvature along its mode. DFT relaxations from its two sides gave the structures before and after it. Those could stop at 0.05 eV/Å, so either may be a shelf and no true minimum.", "top_above_the_reactants_eV": {"r²SCAN+rVV10": 1.61, "optB88-vdW": 1.29, "RPBE": 1.14}, "reaction_energy_eV": {"rev-vdW-DF2": -0.05, "r²SCAN+rVV10": 0.06, "optB88-vdW": -0.12, "RPBE": -0.28, "range": "0.34 eV, 267% of their mean size (0.18 eV without RPBE)", "signs": "differ"}, "rates": {"about": "By transition-state theory, at kT/h over the highest in free energy of the top and the two sides, with no tunnelling, diffusion or count of equivalent paths. Where two fragments meet, a constant is per site, and is to be multiplied by both coverages. The adsorbate's atoms vibrate harmonically on a rigid slab, with imaginary modes and those under 50 cm⁻¹ raised to that, which understates the entropy of what is loosely bound.", "°C": [200, 300, 400], "forward": {"rev-vdW-DF2_zero_point_change_to_the_top_eV": -0.04, "rev-vdW-DF2_prefactor_over_the_top_at_300_°C_per_s": "1.4e+14", "log10_rate_constant_per_s": {"rev-vdW-DF2": [-0.2, 2.4, 4.2], "r²SCAN+rVV10": [-2.7, 0.3, 2.4], "optB88-vdW": [0.8, 3.2, 4.8], "RPBE": [2.3, 4.5, 6.0], "range": [5.0, 4.2, 3.6], "range_without_RPBE": [3.5, 2.9, 2.4]}}, "backward": {"rev-vdW-DF2_zero_point_change_to_the_top_eV": -0.03, "rev-vdW-DF2_prefactor_over_the_top_at_300_°C_per_s": "2.5e+13", "log10_rate_constant_per_s": {"rev-vdW-DF2": [-1.6, 1.1, 2.9], "r²SCAN+rVV10": [-2.8, 0.1, 2.1], "optB88-vdW": [-1.4, 1.2, 3.1], "RPBE": [-1.4, 1.2, 3.0], "range": [1.4, 1.1, 1.0], "range_without_RPBE": [1.4, 1.1, 1.0]}}}, "in_rev-vdW-DF2": {"apart": {"AlH(CH3)2Cl*": "Al to 4 Al and 1 Ru; C to 1 Al; Cl to 1 Al; H to 1 Al", "AlH(CH3)Cl*": "Al to 4 Al and 1 Ru; Cl to 1 Al; H to 1 Al", "CH3*": "C to 1 Al"}, "along_the_path": {"before": {"eV_against_the_top_on_the_structures_mesh": -1.14, "parting_Al1–C6_Å": 1.98, "bonded": "Cl to 1 Al; H to 1 Al"}, "top": {"eV_against_the_top_on_the_structures_mesh": 0.0, "parting_Al1–C6_Å": 3.09, "bonded": "Al to 1 Al; C to 1 Al; Cl to 1 Al; H to 1 Al"}, "after": {"eV_against_the_top_on_the_structures_mesh": -1.36, "parting_Al1–C6_Å": 4.64, "bonded": "Al to 4 Al and 1 Ru; C to 1 Al; Cl to 1 Al; H to 1 Al"}}, "at_the_top": {"bonds_to_the_slab_Å": {"Al1–Al(s)": [3.02], "C6–Al(s)": [2.05], "Cl10–Al(s)": [2.67], "H11–Al(s)": [1.8]}, "own_bonds_Å": {"Al1–C2": 1.94, "Al1–Cl10": 2.18, "Al1–H11": 1.61}, "bader_charge_e": -1.08, "bader_charges_e": {"Al1": 2.18, "C2": -0.74, "C6": -0.64, "Cl10": -0.89}, "work_function_eV": {"clean": 3.36, "with_it": 3.26}, "largest_move_of_a_slab_atom_Å": 0.3, "wavenumbers_cm-1": "145i 34 51 59 71 78 100 126 141 160 203 400 423 466 549 613 635 644 670 943 1116 1182 1379 1397 1399 1404 1805 2771 2929 2943 2971 3016 3030"}}, "run_times": ["a search for a fragment's poses with the learned potential PET-MAD (95 atoms): 408 s on 16 vCPUs (AMD EPYC).", "a search for a step's saddles with the learned potential PET-MAD (95 atoms): 2,635 s on 16 vCPUs (AMD EPYC).", "rev-vdW-DF2 search for a saddle and its ends in our DFT code, with the learned potential PET-MAD choosing the steps, 2 runs (95 atoms): 639 to 1,457 s each on 16 vCPUs (AMD EPYC).", "rev-vdW-DF2 relaxation of a slab in our DFT code (84 atoms): 28 s on 16 vCPUs (AMD EPYC).", "rev-vdW-DF2 single point on a slab in our DFT code, with a search for lower electronic states, 3 runs (84 to 95 atoms): 16 to 328 s each on 16 vCPUs (AMD EPYC).", "r²SCAN+rVV10 single point on a slab in our DFT code, with a search for lower electronic states, 2 runs (84 to 95 atoms): 105 to 164 s each on 16 vCPUs (AMD EPYC).", "optB88-vdW single point on a slab in our DFT code, with a search for lower electronic states, 2 runs (84 to 95 atoms): 30 to 57 s each on 16 vCPUs (AMD EPYC).", "RPBE single point on a slab in our DFT code, with a search for lower electronic states, 2 runs (84 to 95 atoms): 25 to 40 s each on 16 vCPUs (AMD EPYC).", "searches for saddles and their ends with a learned potential, and not DFT (95 atoms): 38 s on one shared H100.", "rev-vdW-DF2 force constants of an adsorbate by finite differences in our DFT code, 2 runs (95 atoms): 544 to 766 s each on 16 vCPUs (AMD EPYC)."]}